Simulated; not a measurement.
{"material": "amorphous SiO₂/largely crystalline HfO₂ with an oxide layer of 50% Sc and 50% W", "family": "dipole layers between amorphous silica and largely crystalline hafnia", "design": {"dopant": "W", "codopant": "Sc", "share": 50}, "added_cations_1e14_per_cm2": {"Sc": 3.63, "W": 3.63}, "method": "Learned potentials made this structure. NEP89 quenched the two films, and PET-MAD relaxed them, and then, with every mass set to 25 u, melted the middle of the stack at 5000 K, held it at 3200 K for 4.5 ps, cooled it to 1400 K in 9 ps and then to 100 K, and relaxed it. r²SCAN at 500 eV (PAW, Γ point, dipole correction) then relaxed it for up to 12 steps, towards 0.12 eV/Å. Atoms tagged 0 stayed where the potentials put them, and those tagged 2 moved as one body. The undoped stacks' and crystalline oxides' values were calculated beforehand in the DFT code, with the same PAW files. A threshold shift is the vacuum step of a blank, which is the same stack with a layer of HfO₂, less this stack's.", "check_against_measurements": "This method missed its check: for six elements, differences between mean shifts were 0.32 V off, where 0.25 was allowed and predicting no change gives 0.44. That supports a large change's direction, and not its size. The other quantities are unchecked. Measured with Sc alone, in other stacks: −0.05 V for a whole film of its oxide, with fixed charge taken out (Adachi et al., ECS Transactions 11(4), 157, 2007). No measured shift was compared for W.", "limits": "There is no silicon channel, gate metal or fixed charge, and the layer was put at the interface by hand. The potentials have no explicit long-range electrostatics. PET-MAD's energies favour large dipoles more than r²SCAN's do, so it probably exaggerates differences between layers. The slab's free faces can set its gap. The melt's height is fixed by an assumed volume for each oxide, which the added thickness mostly repeats.", "note": "This is one small glass. Its step scatters from glass to glass by 0.6 to 1.2 V, depending on the layer, so only the mean of many is a prediction. A state's shares are as the DFT code divides it among the atoms, and another division would give other shares.", "zero_of_the_shifts": "The blank only adds HfO₂ to HfO₂, which should shift nothing, yet its vacuum step lies 0.26 ± 0.05 V from that of the stack with no layer, for an unknown cause. So the zero of these shifts is unsure by about that much, and those from the blank were mostly more negative than the measured ones. This layer's mean shift is negative from the blank and positive from the stack with no layer, so the calculation doesn't show which way it moves a threshold.", "threshold_shift_of_all_cells_V": {"mean": -0.121, "standard_error": 0.074, "cells": 128, "mean_from_the_stack_with_no_layer": 0.144}, "r2SCAN": {"vacuum_step_hafnia_less_silica_eV": -2.312, "slab_gap_eV": 3.082, "highest_filled_state_shares": {"Si": 0.02, "O": 0.93, "Hf": 0.0, "W": 0.0, "Sc": 0.04}, "lowest_empty_state_shares": {"Si": 0.0, "O": 0.42, "Hf": 0.05, "W": 0.51, "Sc": 0.02}, "threshold_shift_V": 1.691, "largest_force_left_eV_per_angstrom": 0.076, "dopants": {"Sc": {"effective_coordination_number": 4.74, "oxygen_bond_angstrom": 2.079, "share_of_its_oxygens_on_Si": 0.31, "share_of_its_oxygens_on_Hf": 0.38}, "W": {"effective_coordination_number": 4.16, "oxygen_bond_angstrom": 1.817, "share_of_its_oxygens_on_Si": 0.06, "share_of_its_oxygens_on_Hf": 0.56}}, "Si_O_Si_bridges": 45, "oxygens_on_one_Si": 6, "O_O_bonds": 0}, "structure_from_the_learned_potentials": {"cell_angstrom": [10.5, 10.5, 30.0], "elements": "Si O O Si Si O O O O Si O O O Si O Si O Si O O O O Si O Si Si Si Si O O Si O O O Si Si Si Si O O O O Si O O O Si O O O O O O O O Si O O O O O O O O O Si O Si O Si O Si O O O Hf O O Hf O Hf Hf Hf O O Hf Hf O Hf O O O Hf O Hf O O O O O Hf Hf O O Hf O Hf O O O O O O Hf Hf O O Hf O O O O O Hf O Hf O O O Hf O Hf O O O Hf Hf O O Hf O O O O O O W Sc O W O Sc O O O O O O O O W O O Sc O O Sc W O O", "tags": "01111010111010101101110001110011001101001000010100111111110111100010000121221121212121122221121111212221221111211112212212112222221221121211212111111111111111111111111111", "positions_angstrom": [[6.169, 8.598, 8.525], [0.763, 0.13, 11.332], [9.734, 3.11, 9.867], [9.892, 10.027, 10.788], [9.095, 5.537, 13.395], [3.147, 6.063, 6.765], [3.127, 5.388, 10.926], [7.966, 6.501, 6.022], [5.421, 8.188, 9.869], [8.203, 8.044, 12.121], [9.005, 2.045, 13.815], [3.481, 0.656, 8.185], [5.14, 5.096, 17.245], [1.668, 5.991, 7.456], [6.61, 8.244, 12.292], [1.436, 3.488, 6.156], [1.147, 1.125, 13.742], [1.844, 0.412, 12.482], [7.749, 8.847, 8.716], [2.938, 4.819, 15.307], [5.017, 1.139, 10.203], [2.334, 9.478, 13.016], [9.06, 3.06, 6.502], [9.16, 4.525, 7.146], [2.323, 1.757, 8.373], [10.128, 3.984, 11.188], [4.506, 4.954, 11.632], [1.786, 6.157, 10.477], [2.502, 4.258, 5.143], [5.231, 5.897, 5.365], [8.895, 7.917, 9.358], [8.918, 4.728, 11.962], [0.892, 1.212, 8.894], [1.892, 6.64, 8.935], [5.502, 7.56, 11.34], [0.07, 2.335, 13.714], [6.396, 6.218, 6.509], [2.612, 7.972, 12.585], [6.425, 4.864, 7.446], [9.197, 1.808, 7.535], [8.809, 7.136, 13.273], [5.918, 7.503, 7.365], [6.14, 3.351, 6.87], [2.119, 2.193, 6.82], [5.834, 2.175, 7.939], [2.927, 2.695, 9.578], [3.899, 4.96, 5.793], [4.119, 7.881, 12.065], [10.445, 3.09, 5.562], [4.702, 3.563, 6.12], [1.604, 7.466, 11.422], [3.044, 1.335, 11.91], [0.568, 5.149, 10.598], [0.432, 3.072, 12.287], [5.676, 5.947, 11.135], [3.891, 2.143, 10.804], [4.726, 3.391, 11.376], [9.086, 0.642, 9.937], [7.493, 2.953, 5.987], [4.452, 5.136, 13.232], [8.346, 7.247, 10.711], [10.179, 8.821, 9.726], [0.132, 5.383, 13.868], [9.209, 6.753, 8.353], [0.376, 6.528, 6.535], [5.028, 0.92, 8.604], [8.964, 9.469, 11.995], [9.854, 1.72, 9.018], [5.696, 10.062, 8.104], [9.309, 6.097, 6.905], [1.32, 4.409, 7.516], [3.646, 5.916, 14.351], [7.343, 10.092, 23.039], [3.918, 6.106, 19.063], [2.089, 2.356, 24.805], [5.593, 3.727, 23.329], [7.52, 3.29, 19.031], [5.417, 2.737, 18.083], [3.845, 6.311, 24.432], [9.543, 4.389, 17.146], [2.093, 3.726, 23.332], [5.688, 9.774, 19.16], [9.092, 8.978, 23.332], [3.359, 0.652, 18.329], [5.596, 5.166, 24.855], [7.407, 2.074, 20.735], [0.331, 7.255, 20.844], [7.341, 7.566, 22.848], [0.345, 6.313, 24.432], [0.34, 7.565, 22.848], [9.093, 7.607, 24.805], [5.639, 8.634, 21.146], [2.053, 9.964, 19.545], [5.595, 10.416, 24.855], [2.018, 4.694, 19.42], [2.173, 1.003, 20.843], [7.275, 5.867, 19.046], [9.009, 3.415, 21.139], [2.09, 7.606, 24.807], [6.6, 2.529, 15.787], [2.092, 8.977, 23.333], [7.345, 6.312, 24.431], [3.838, 7.565, 22.849], [9.097, 0.867, 21.048], [0.343, 1.063, 24.43], [0.343, 10.09, 23.041], [0.273, 2.098, 20.761], [5.584, 6.096, 20.915], [2.115, 8.707, 21.259], [0.404, 6.346, 18.72], [0.339, 2.314, 22.845], [2.599, 6.972, 17.104], [0.257, 3.536, 19.308], [9.003, 4.741, 19.054], [7.327, 7.235, 20.711], [9.093, 10.416, 24.855], [3.836, 2.314, 22.846], [5.605, 4.69, 19.346], [0.345, 4.842, 23.042], [2.094, 10.415, 24.856], [1.994, 3.5, 21.181], [5.59, 2.357, 24.801], [2.057, 6.184, 20.828], [3.889, 7.382, 20.763], [2.096, 5.164, 24.857], [3.843, 1.063, 24.43], [9.09, 2.357, 24.801], [3.843, 4.841, 23.042], [5.591, 7.607, 24.803], [9.093, 3.728, 23.329], [7.397, 8.69, 19.301], [7.344, 1.064, 24.428], [3.842, 10.09, 23.042], [9.061, 8.658, 21.215], [5.67, 3.392, 21.096], [5.592, 8.978, 23.331], [3.859, 2.157, 20.754], [7.338, 2.317, 22.845], [5.356, 0.862, 20.481], [9.093, 9.925, 19.544], [9.094, 5.166, 24.855], [9.174, 6.122, 20.694], [7.344, 4.843, 23.04], [3.736, 1.861, 15.795], [1.894, 3.9, 17.44], [0.375, 8.752, 19.534], [6.841, 1.806, 17.394], [3.77, 3.559, 16.792], [1.181, 0.963, 16.412], [0.436, 7.913, 17.527], [7.482, 0.711, 19.149], [8.472, 3.232, 15.287], [3.456, 9.577, 15.65], [5.362, 8.112, 17.695], [1.676, 9.254, 17.532], [2.519, 6.949, 13.843], [0.259, 3.12, 15.197], [0.25, 0.818, 19.086], [0.215, 7.051, 16.024], [8.71, 1.85, 17.064], [2.892, 0.446, 16.519], [8.082, 4.916, 14.47], [3.691, 3.61, 19.346], [0.829, 5.077, 15.619], [9.439, 8.872, 17.567], [3.803, 8.917, 19.443], [0.185, 2.489, 17.318], [4.353, 6.809, 17.107], [6.011, 0.21, 17.258], [4.684, 6.79, 15.29]]}, "structure_after_r2SCAN": {"cell_angstrom": [10.5, 10.5, 30.0], "elements": "Si O O Si Si O O O O Si O O O Si O Si O Si O O O O Si O Si Si Si Si O O Si O O O Si Si Si Si O O O O Si O O O Si O O O O O O O O Si O O O O O O O O O Si O Si O Si O Si O O O Hf O O Hf O Hf Hf Hf O O Hf Hf O Hf O O O Hf O Hf O O O O O Hf Hf O O Hf O Hf O O O O O O Hf Hf O O Hf O O O O O Hf O Hf O O O Hf O Hf O O O Hf Hf O O Hf O O O O O O W Sc O W O Sc O O O O O O O O W O O Sc O O Sc W O O", "tags": "01111010111010101101110001110011001101001000010100111111110111100010000121221121212121122221121111212221221111211112212212112222221221121211212111111111111111111111111111", "positions_angstrom": [[6.169, 8.598, 8.525], [0.738, 0.177, 11.38], [9.753, 3.106, 9.888], [9.896, 10.026, 10.809], [9.001, 5.478, 13.428], [3.147, 6.063, 6.765], [3.143, 5.448, 10.944], [7.966, 6.501, 6.022], [5.425, 8.117, 9.862], [8.184, 8.03, 12.131], [8.92, 1.874, 13.815], [3.481, 0.656, 8.185], [4.821, 5.05, 17.447], [1.668, 5.991, 7.456], [6.604, 8.34, 12.252], [1.436, 3.488, 6.156], [1.135, 1.154, 13.814], [1.824, 0.451, 12.527], [7.749, 8.847, 8.716], [2.672, 4.831, 15.437], [5.004, 1.165, 10.206], [2.313, 9.513, 13.052], [9.06, 3.06, 6.502], [9.16, 4.525, 7.146], [2.323, 1.757, 8.373], [10.116, 3.976, 11.216], [4.448, 4.971, 11.748], [1.782, 6.178, 10.486], [2.502, 4.258, 5.143], [5.231, 5.897, 5.365], [8.896, 7.919, 9.36], [8.886, 4.716, 11.972], [0.892, 1.212, 8.894], [1.892, 6.64, 8.935], [5.479, 7.588, 11.377], [-0.03, 2.284, 13.777], [6.396, 6.218, 6.509], [2.583, 8.008, 12.601], [6.425, 4.864, 7.446], [9.197, 1.808, 7.535], [8.638, 7.06, 13.313], [5.918, 7.503, 7.365], [6.14, 3.351, 6.87], [2.119, 2.193, 6.82], [5.834, 2.175, 7.939], [2.924, 2.701, 9.582], [3.899, 4.96, 5.793], [4.1, 7.935, 12.102], [10.445, 3.09, 5.562], [4.702, 3.563, 6.12], [1.596, 7.498, 11.422], [3.017, 1.37, 11.936], [0.588, 5.144, 10.675], [0.339, 3.071, 12.382], [5.666, 5.962, 11.364], [3.878, 2.164, 10.82], [4.681, 3.415, 11.443], [9.091, 0.642, 9.955], [7.493, 2.953, 5.987], [4.246, 5.088, 13.357], [8.36, 7.243, 10.721], [10.178, 8.828, 9.737], [0.026, 5.399, 13.972], [9.209, 6.753, 8.353], [0.376, 6.528, 6.535], [5.028, 0.92, 8.604], [9.021, 9.417, 12.037], [9.854, 1.72, 9.018], [5.696, 10.062, 8.104], [9.309, 6.097, 6.905], [1.32, 4.409, 7.516], [3.423, 5.891, 14.456], [7.042, 9.922, 23.277], [3.62, 6.036, 19.276], [1.788, 2.187, 25.043], [5.292, 3.558, 23.568], [7.328, 3.158, 19.217], [5.182, 2.731, 18.27], [3.544, 6.142, 24.67], [9.319, 4.34, 17.301], [1.792, 3.557, 23.57], [5.411, 9.688, 19.355], [8.791, 8.809, 23.57], [3.015, 0.592, 18.562], [5.295, 4.997, 25.094], [7.131, 1.978, 20.949], [0.032, 7.14, 21.064], [7.04, 7.397, 23.086], [0.044, 6.144, 24.67], [0.039, 7.396, 23.086], [8.792, 7.438, 25.043], [5.346, 8.501, 21.393], [1.752, 9.872, 19.786], [5.294, 10.247, 25.093], [1.72, 4.586, 19.629], [1.884, 0.888, 21.094], [6.958, 5.757, 19.262], [8.727, 3.269, 21.413], [1.789, 7.437, 25.045], [6.346, 2.431, 15.954], [1.791, 8.808, 23.572], [7.044, 6.143, 24.669], [3.537, 7.396, 23.087], [8.795, 0.735, 21.3], [0.042, 0.894, 24.668], [0.042, 9.921, 23.28], [-0.029, 1.997, 20.982], [5.272, 5.976, 21.149], [1.814, 8.573, 21.494], [0.116, 6.276, 18.917], [0.038, 2.145, 23.084], [2.302, 6.929, 17.307], [-0.056, 3.441, 19.505], [8.722, 4.676, 19.178], [7.025, 7.104, 20.94], [8.792, 10.247, 25.094], [3.535, 2.145, 23.084], [5.275, 4.617, 19.552], [0.044, 4.673, 23.28], [1.793, 10.246, 25.094], [1.677, 3.378, 21.402], [5.289, 2.188, 25.039], [1.755, 6.058, 21.043], [3.588, 7.283, 20.985], [1.795, 4.995, 25.095], [3.542, 0.894, 24.668], [8.789, 2.188, 25.039], [3.542, 4.672, 23.28], [5.29, 7.438, 25.042], [8.792, 3.559, 23.568], [7.096, 8.589, 19.557], [7.043, 0.895, 24.666], [3.541, 9.921, 23.28], [8.765, 8.514, 21.458], [5.385, 3.274, 21.314], [5.291, 8.809, 23.569], [3.566, 2.039, 20.976], [7.037, 2.148, 23.083], [5.056, 0.755, 20.687], [8.797, 9.82, 19.799], [8.793, 4.997, 25.094], [8.885, 5.997, 20.875], [7.043, 4.674, 23.278], [3.456, 1.776, 16.039], [1.631, 3.846, 17.621], [0.08, 8.654, 19.772], [6.588, 1.766, 17.587], [3.477, 3.528, 16.918], [0.872, 0.909, 16.584], [0.137, 7.839, 17.731], [7.207, 0.62, 19.361], [8.223, 2.999, 15.25], [3.136, 9.498, 15.881], [5.057, 8.054, 17.906], [1.356, 9.205, 17.766], [2.423, 6.992, 13.861], [0.003, 3.057, 15.293], [-0.049, 0.711, 19.346], [-0.062, 7.011, 16.211], [8.453, 1.769, 17.206], [2.574, 0.373, 16.743], [8.033, 4.742, 14.485], [3.393, 3.51, 19.586], [0.535, 5.021, 15.756], [9.122, 8.75, 17.809], [3.517, 8.851, 19.701], [-0.105, 2.447, 17.468], [4.05, 6.764, 17.274], [5.708, 0.184, 17.496], [4.431, 6.737, 15.47]]}, "run_times": ["melt and quench of 2 cells with the learned potential PET-MAD, 64 runs (170 atoms): 4,254 to 5,451 s each on 4 vCPUs (AMD EPYC).", "r²SCAN relaxation, 128 runs (170 atoms): 150 to 1,060 s each on 16 vCPUs (AMD EPYC, Intel Xeon).", "HSE06 single point, 4 runs (170 atoms): 448 to 1,343 s each on 16 vCPUs (AMD EPYC, Intel Xeon)."]}